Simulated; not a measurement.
{"formula": "C16H16O3", "space_group": "P-1", "property": "relaxed structure and formation energy", "method": {"name": "r²SCAN+rVV10", "program": "dft", "known_error": "On molecular and organic crystals with hydrogen in our tests, none with a Hubbard U, it put 14 formation energies 0.1 eV per atom below their measured enthalpies, and made volumes 5% too small, on average. Its competing phases and elements may have used any of our builds. Put on one zero, their energies agreed within 0.13 meV per atom in nine of ten, but about one magnetic run in fifty ended in another state."}, "notes": ["The hull is built from a list of measured and predicted phases of these elements, in the same method. Most of those were relaxed by a learned potential and then loosely by DFT, which in a few left the potential's cell as it was.", "The formation energy leaves out zero-point energy, which matters with so much hydrogen.", "The cohesive energy is relative to free atoms, and not to free molecules.", "An organic compound can lie far above the hull and still keep, since its bonds change only over high barriers.", "The groups are judged by their atoms' distances, and leave out bonds to metals.", "A label such as C1 counts that element's sites, in the structure's order.", "The formation energy is relative to graphite, H₂ molecules and O₂ molecules.", "Our list of phases has no other structure of this formula, so none was compared.", "In a crystal of molecules, the gap in r²SCAN+rVV10 was typically 35 to 45% narrower than by G₀W₀ in our tests."], "values": {"formation_energy_eV_per_atom": -0.019, "energy_above_hull_meV_per_atom": 347, "cohesive_energy_eV_per_atom": 4.86, "band_gap_eV": 3.6, "gap_is_direct": false, "least_direct_gap_eV": 3.63, "density_g_per_cm3": 1.35, "volume_Å3_per_atom": 9.01, "magnetic_order": "none", "covalent_groups_of_non_metals_per_formula_unit": {"C16H16O3": 1}, "dimensions_of_bonding": 0, "is_polar": false, "nearest_neighbours_Å": {"C–H": 1.08, "C–C": 1.21, "C–O": 1.36}, "neighbours": {"C1, C5 and C15": "2 H at 1.09 to 1.10 Å (106 to 107° apart) and 2 C at 1.47 to 1.52 Å (C–C–C 104 to 106°)", "C2, C3, C6 and C10": "2 C (1 at 1.21 and 1 at 1.47 Å) (162 to 165° apart)", "C4, C11 and C16": "3 H at 1.09 to 1.10 Å and 1 O at 1.42 to 1.44 Å", "C7, C12 and C13": "1 O at 1.36 to 1.37 Å and 2 C at 1.39 to 1.40 Å", "C8 and C14": "3 C at 1.39 to 1.52 Å", "C9": "1 H at 1.08 Å and 2 C at 1.40 Å (C–C–C 119°)", "H1, H2, H3, H4, H5, H6, H7, H8, H9, H10, H11, H12, H13, H14, H15 and H16": "1 C at 1.08 to 1.10 Å", "O1, O2 and O3": "2 C at 1.36 to 1.44 Å (113 to 117° apart)"}, "lowest_mixture_of_other_formulas": [{"formula": "C", "share_of_atoms": 0.386}, {"formula": "CH4", "space_group": "I-43m", "share_of_atoms": 0.357, "formation_energy_eV_per_atom": -0.258, "structure_is_from": "the Materials Project"}, {"formula": "H2O", "space_group": "R-3", "share_of_atoms": 0.257, "formation_energy_eV_per_atom": -1.067, "structure_is_from": "the Materials Project"}], "energy_above_that_mixture_meV_per_atom": 347}, "structure": {"cell": {"a": 7.57, "b": 7.759, "c": 11.144, "alpha": 101.69, "beta": 97.16, "gamma": 95.8}, "sites": [["C", "2i", -0.0271, 0.2291, 0.4393], ["C", "2i", -0.0127, 0.3391, 0.3471], ["C", "2i", 0.0377, 0.4156, 0.2708], ["C", "2i", 0.0871, 0.1418, 0.8172], ["C", "2i", 0.1425, 0.4744, 0.1806], ["C", "2i", 0.1308, 0.133, 0.4375], ["C", "2i", 0.2136, 0.2027, 0.0301], ["C", "2i", 0.2526, 0.324, 0.1443], ["C", "2i", 0.2692, 0.0344, 0.0158], ["C", "2i", 0.2679, 0.0756, 0.4134], ["C", "2i", 0.3367, 0.6881, 1], ["C", "2i", 0.3508, 0.981, 0.1193], ["C", "2i", 0.3581, 0.2736, 0.24], ["C", "2i", 0.3962, 0.1002, 0.2343], ["C", "2i", 0.4299, 0.0417, 0.3564], ["C", "2i", 0.4509, 0.4712, 0.6547], ["H", "2i", -0.0293, 0.3117, 0.5312], ["H", "2i", 0.0139, 0.2112, 0.7557], ["H", "2i", 0.0061, 0.0173, 0.8179], ["H", "2i", 0.0579, 0.4961, 0.0999], ["H", "2i", 0.151, 0.8641, 0.5824], ["H", "2i", 0.2148, 0.1152, 0.7853], ["H", "2i", 0.1921, 0.6774, 0.9709], ["H", "2i", 0.2253, 0.6013, 0.2228], ["H", "2i", 0.2419, 0.9434, 0.9267], ["H", "2i", 0.3292, 0.53, 0.6739], ["H", "2i", 0.3714, 0.5615, 0.0166], ["H", "2i", 0.4085, 0.7261, 0.9283], ["H", "2i", 0.4252, 0.3821, 0.5638], ["H", "2i", 0.4518, 0.9025, 0.341], ["H", "2i", 0.4518, 0.8808, 0.5827], ["H", "2i", 0.4902, 0.3991, 0.7266], ["O", "2i", 0.1182, 0.2579, 0.9366], ["O", "2i", 0.3892, 0.8128, 0.1153], ["O", "2i", 0.4079, 0.3934, 0.3506]], "relaxed_in": "r²SCAN+rVV10", "before_relaxation": {"source": "a measured one from the Crystallography Open Database", "space_group": "P-1", "cell": {"a": 7.836, "b": 7.925, "c": 11.378, "alpha": 101.66, "beta": 98.03, "gamma": 95.35}, "sites": [["C", "2i", 0.0034, 0.2294, 0.443], ["C", "2i", 0.0113, 0.3396, 0.3516], ["C", "2i", 0.0548, 0.4113, 0.2767], ["C", "2i", 0.0881, 0.1505, 0.824], ["C", "2i", 0.1488, 0.4653, 0.1844], ["C", "2i", 0.1522, 0.1297, 0.4361], ["C", "2i", 0.2142, 0.2, 0.0342], ["C", "2i", 0.2539, 0.3164, 0.1463], ["C", "2i", 0.2677, 0.0351, 0.0172], ["C", "2i", 0.2798, 0.0713, 0.4091], ["C", "2i", 0.3375, 0.6927, 0.9984], ["C", "2i", 0.3493, 0.9811, 0.1173], ["C", "2i", 0.3593, 0.2652, 0.2382], ["C", "2i", 0.3953, 0.0942, 0.2302], ["C", "2i", 0.4327, 0.0341, 0.3488], ["C", "2i", 0.4406, 0.4985, 0.6513], ["H", "2i", 0.0113, 0.3012, 0.5239], ["H", "2i", 0.0191, 0.2052, 0.7697], ["H", "2i", 0.0279, 0.0396, 0.8247], ["H", "2i", 0.0684, 0.4809, 0.1156], ["H", "2i", 0.1048, 0.8482, 0.5758], ["H", "2i", 0.1974, 0.1346, 0.7971], ["H", "2i", 0.2141, 0.6825, 0.9735], ["H", "2i", 0.2247, 0.5731, 0.2185], ["H", "2i", 0.2491, 0.9624, 0.9402], ["H", "2i", 0.3444, 0.5606, 0.6686], ["H", "2i", 0.3701, 0.5814, 0.0069], ["H", "2i", 0.3955, 0.7324, 0.9382], ["H", "2i", 0.4109, 0.4217, 0.5726], ["H", "2i", 0.4438, 0.9111, 0.3335], ["H", "2i", 0.4612, 0.9021, 0.6015], ["H", "2i", 0.4673, 0.4322, 0.7119], ["O", "2i", 0.1175, 0.257, 0.9433], ["O", "2i", 0.3859, 0.8137, 0.1118], ["O", "2i", 0.4131, 0.3822, 0.3476]]}}, "measured": ["Measured at an unlisted temperature: a = 7.836 Å, b = 7.925 Å, c = 11.378 Å, α = 101.66°, β = 98.03° and γ = 95.35° (Guo and Green, Chemical Communications, 1999; COD 7110742). The relaxed volume is 7.2% smaller. In the measured cell, the relaxed fractional coordinates put every atom but H within 0.25 Å of its measured place, and every H within 0.39 Å. A measured place of H is often rough, above all where it was found with X-rays, which hardly see H and put it too near the atom that it is bonded to."], "notes_on_the_results": {"notes": ["DFT reaches this structure both by itself and after a learned potential has taken the relaxation's first steps. No distortion of lower symmetry was looked for, except any that an order of spins or orbitals brings, so the crystal may be unstable against one.", "Its volume ends 7% smaller than in the measured structure from which it began. The calculation leaves out thermal and zero-point expansion.", "The strongest bonds, judged by their lengths, form separate C₁₆H₁₆O₃ groups, and the shortest contact between those is H–H at 2.17 Å. Between atoms other than H it is C–C at 3.25 Å.", "No moments survive from a start with parallel spins.", "The band gap is indirect, from the zone-boundary point k = (0, 0.5, 0) to a point near k = (−0.36, 0.19, 0.24). The least direct gap lies at a point near k = (−0.42, 0.5, 0.14). Here k is in the reciprocal axes of the conventional cell."]}, "run_times": {"relaxation_and_ground_state": ["The learned potential PET-MAD, first guess at the structure, which DFT may not use (70 atoms): 54 s on 4 vCPUs (AMD EPYC).", "r²SCAN+rVV10 single point, 2 runs (70 atoms, 18 k-points, spin-polarised): 14 to 16 s each on 16 vCPUs (AMD EPYC).", "r²SCAN+rVV10 relaxation, 4 runs (70 atoms): from 15 s (12 k-points, 6 steps) to 35 s (18 k-points, 14 steps) on 16 vCPUs (AMD EPYC), summing to 99 s.", "r²SCAN+rVV10 single point with band energies, 2 runs (70 atoms, 18 k-points): 15 s (bands at 45 k-points) and 25 s (bands at 81 k-points) on 16 vCPUs (AMD EPYC).", "Together these used 49 vCPU-minutes."]}}